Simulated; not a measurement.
{"formula": "Rb2MnSnBr6", "space_group": "Fm-3m", "property": "band gap", "method": {"name": "HSE06, without phonons or spin–orbit coupling, but for the values that name the coupling", "program": "dft", "known_error": "We have no test on such magnets, and in our tests on 44 magnetic insulators of 3d metals HSE06 missed the measured gap by 0.7 eV on average."}, "notes": ["Whether the gap is direct is judged in the zone of the magnetic cell, which is twice as large as the crystal's primitive cell and folds its bands.", "Excitations within a partly filled d shell can absorb light far below this gap.", "That is with the moments along c, and is only an estimate, since a magnet's band edges may be other states in the two methods.", "The remaining notes are on the crystal's structure and ground state.", "r²SCAN+U+rVV10 can choose the wrong magnetic order, or give one to a crystal that really has none."], "values": {"band_gap_eV": 2.7, "gap_type": "indirect", "least_direct_gap_eV": 2.79, "band_gap_with_spin_orbit_eV": 2.66, "sizes_of_the_largest_moments_within_atomic_spheres_μB": {"Mn": 4.51}}, "structure": {"cell": {"a": 11.086}, "sites": [["Rb", "8c", 0.25, 0.25, 0.25], ["Mn", "4a", 0, 0, 0], ["Sn", "4b", 0.5, 0.5, 0.5], ["Br", "24e", 0.2395, 0, 0]], "relaxed_in": "r²SCAN+U+rVV10 (U = 1.7 eV on Mn)", "starting_structure": "a calculated one from the Open Quantum Materials Database"}, "ground_state": {"method": "r²SCAN+U+rVV10", "program": "dft", "energy_above_hull_meV_per_atom": 49, "band_gap_eV": 2.3, "band_gap_with_spin_orbit_eV": 2.26, "magnetic_order": "antiferromagnetic"}, "notes_on_the_results": {"notes": ["The gap with spin–orbit coupling is HSE06's, less the 0.04 eV that the coupling takes from the gap in r²SCAN+U+rVV10 on this structure."]}, "run_times": {"this_property": ["HSE06 single point with band energies (20 atoms, 16 k-points, bands at 2 k-points, spin-polarised): 40 s on 16 vCPUs (Intel Xeon).", "PBEsol+U single point (20 atoms, 4 k-points, spin-polarised): 6 s on 4 vCPUs (Intel Xeon).", "HSE06 single point (20 atoms, 16 k-points, spin-polarised): 34 s on 16 vCPUs (Intel Xeon).", "Together these used 20 vCPU-minutes."]}}